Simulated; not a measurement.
{"material": "ZnO/Mg₀.₂₅Zn₀.₇₅O on GaN(0001)", "family": "junctions of wurtzite nitrides and oxides", "design": {"substrate": "GaN", "face": "0001", "first": "ZnO", "second": "Mg0.25Zn0.75O"}, "junction": "ZnO/Mg₀.₂₅Zn₀.₇₅O on GaN(0001)", "substrate": "GaN", "face": "0001", "method": "VASP. Each layer is strained to the substrate's lattice and relaxed in r²SCAN+rVV10. Its band edges are HSE06's, plus the shift that spin–orbit coupling gives the valence edge in r²SCAN. A superlattice of the two, relaxed in r²SCAN, lines them up. An alloy's conduction edge is the centre of its lowest unfolded valley.", "check_against_measurements": {"summary": "Against ten measured wurtzite junctions, all with GaN or ZnO as one side, changes in the barrier for holes were worse than predicting none. That comes from ScAlN on GaN, which missed a second-hand value (Jin et al., 2020, as quoted by Lonergan et al., 2026) by 0.79 eV. Our DFT code gives the same barrier within 0.01, and the cause is unchecked. Scandium was left out of these rules after that was seen. The other nine missed by 0.07 on average, where their measured barriers average only 0.11 and none is over 0.25, so they miss the bar too. Of four barriers for electrons, two came out at about half the measured value, and one at over twice it. Larger barriers are unchecked, and the gaps weren't scored.", "properties": {"barrier for electrons": {"bar": "missed, with only four measured junctions against the six needed, which were 0.18 eV off on barriers that average 0.33", "least_change_taken_as_resolved": "0.35 eV"}, "barrier for holes": {"bar": "missed, with an error in a change of 0.25 eV, or 0.09 without one junction with scandium, where predicting no change has 0.17 and the bar is half of that", "least_change_taken_as_resolved": "0.35 eV"}}, "failed": {"barrier for holes, counting one junction with scandium, which was then left out of the family": "an error in a change of 0.25 eV, against a bar of 0.09 and 0.17 for predicting no change"}}, "limits": "The atoms are at rest and the interfaces abrupt. Each layer is taken as coherent and uniform, whether or not it could be grown so. This method's gaps are mostly too small, by up to about 0.3 eV in cubic III–V compounds, 0.5 in cubic II–VI ones and 0.9 in ZnO, so it can close a narrow gap that is really open. On this polar face the layers' polarisation gives them fields. The barriers are the steps at the interfaces, without those. An alloy's small cell can split its top valence bands without any strain, which lifts its valence edge. The small cell also mixes the valleys, so the conduction edge can lie 0.3 eV above the cell's lowest level, and is then uncertain by about 0.1. The line-up is the mean over two cuts of the alloy's cell, of which the first is shown.", "definition": "A barrier is the step in energy that a carrier meets in passing from the first layer into the second, as the mean of the superlattice's two interfaces. For electrons it is the second layer's conduction edge less the first's, and for holes the first layer's valence edge less the second's.", "barriers_eV": {"HSE06": {"electrons": 0.338, "holes": 0.222}, "HSE06 with spin–orbit coupling": {"electrons": 0.338, "holes": 0.225}}, "alignment_as_calculated": "of type I, with both carriers in the first layer, though its smaller barrier is near enough to zero for the method's error to change the type", "fields_along_0001_in_the_superlattices_layers_MV_per_cm": [-0.7, 0.7], "first_layer": {"material": "ZnO", "cell": "four atoms", "unstrained_a_by_Vegards_law_A": 3.228, "mean_strain_in_plane_percent": -1.43, "strain_along_growth_axis_percent": 1.45, "mean_tensile_stress_in_plane_GPa": -3.3, "mean_bond_lengths_A": {"Zn–O": 1.96}, "band_gap_eV": {"HSE06": 2.476, "HSE06 with spin–orbit coupling": 2.459}, "HSE06_valleys_above_conduction_edge_eV": {"Γ": [0.0], "U": [4.8, 4.8, 4.8], "M": [5.43, 5.43, 5.43], "K": [6.59]}, "r2SCAN_splitting_of_top_two_valence_bands_eV": 0.031, "structure_before_relaxing": {"cell_A": [[3.182, 0.0, 0.0], [-1.591, 2.756, 0.0], [0.0, 0.0, 5.259]], "symbols": ["Zn", "O", "Zn", "O"], "positions_A": [[0.0, 1.837, 1.315], [0.0, 1.837, 3.287], [1.591, 0.919, 3.944], [1.591, 0.919, 0.657]]}, "structure_after_relaxing": {"cell_A": [[3.182, 0.0, 0.0], [-1.591, 2.756, 0.0], [0.0, 0.0, 5.29]], "symbols": ["Zn", "O", "Zn", "O"], "positions_A": [[0.0, 1.837, 1.333], [0.0, 1.837, 3.295], [1.591, 0.919, 3.978], [1.591, 0.919, 0.651]]}}, "second_layer": {"material": "Mg0.25Zn0.75O", "cell": "one special quasirandom structure of 32 atoms", "unstrained_a_by_Vegards_law_A": 3.23, "mean_strain_in_plane_percent": -1.49, "strain_along_growth_axis_percent": 1.17, "mean_tensile_stress_in_plane_GPa": -3.8, "mean_bond_lengths_A": {"Mg–O": 1.946, "Zn–O": 1.962}, "band_gap_eV": {"HSE06": 3.036, "HSE06 with spin–orbit coupling": 3.022}, "HSE06_valleys_above_conduction_edge_eV": {"Γ": [0.0], "U": [4.5, 4.53, 4.53], "M": [5.22, 5.24, 5.23], "K": [6.0]}, "r2SCAN_splitting_of_top_two_valence_bands_by_strain_and_the_cells_low_symmetry_eV": 0.032, "structure_before_relaxing": {"cell_A": [[6.364, 0.0, 0.0], [-3.182, 5.511, 0.0], [0.0, 0.0, 10.514]], "symbols": ["Mg", "O", "Zn", "O", "Zn", "O", "Zn", "O", "Zn", "O", "Mg", "O", "Zn", "O", "Zn", "O", "Zn", "O", "Zn", "O", "Mg", "O", "Zn", "O", "Zn", "O", "Zn", "O", "Mg", "O", "Zn", "O"], "positions_A": [[0.0, 1.837, 1.314], [0.0, 1.837, 3.286], [1.591, 0.919, 3.943], [1.591, 0.919, 0.657], [0.0, 1.837, 6.571], [0.0, 1.837, 8.543], [1.591, 0.919, 9.2], [1.591, 0.919, 5.914], [-1.591, 4.593, 1.314], [-1.591, 4.593, 3.286], [0.0, 3.674, 3.943], [0.0, 3.674, 0.657], [-1.591, 4.593, 6.571], [-1.591, 4.593, 8.543], [0.0, 3.674, 9.2], [0.0, 3.674, 5.914], [3.182, 1.837, 1.314], [3.182, 1.837, 3.286], [4.773, 0.919, 3.943], [4.773, 0.919, 0.657], [3.182, 1.837, 6.571], [3.182, 1.837, 8.543], [4.773, 0.919, 9.2], [4.773, 0.919, 5.914], [1.591, 4.593, 1.314], [1.591, 4.593, 3.286], [3.182, 3.674, 3.943], [3.182, 3.674, 0.657], [1.591, 4.593, 6.571], [1.591, 4.593, 8.543], [3.182, 3.674, 9.2], [3.182, 3.674, 5.914]]}, "structure_after_relaxing": {"cell_A": [[6.364, 0.0, 0.0], [-3.182, 5.511, 0.0], [0.0, 0.0, 10.542]], "symbols": ["Mg", "O", "Zn", "O", "Zn", "O", "Zn", "O", "Zn", "O", "Mg", "O", "Zn", "O", "Zn", "O", "Zn", "O", "Zn", "O", "Mg", "O", "Zn", "O", "Zn", "O", "Zn", "O", "Mg", "O", "Zn", "O"], "positions_A": [[0.0, 1.827, 1.314], [-0.003, 1.852, 3.268], [1.569, 0.917, 3.963], [1.586, 0.921, 0.653], [-0.006, 1.844, 6.596], [-0.001, 1.838, 8.567], [1.602, 0.918, 9.231], [1.597, 0.926, 5.929], [-1.588, 4.596, 1.323], [-1.585, 4.59, 3.291], [-0.007, 3.67, 3.955], [0.001, 3.66, 0.665], [-1.589, 4.586, 6.579], [-1.59, 4.59, 8.552], [0.005, 3.683, 9.242], [0.018, 3.683, 5.909], [3.182, 1.827, 1.333], [3.18, 1.834, 3.3], [4.79, 0.92, 3.969], [4.778, 0.92, 0.659], [3.188, 1.841, 6.575], [3.183, 1.838, 8.534], [4.762, 0.914, 9.239], [4.768, 0.915, 5.934], [1.588, 4.596, 1.333], [1.578, 4.589, 3.3], [3.182, 3.684, 3.963], [3.181, 3.67, 0.658], [1.599, 4.598, 6.588], [1.592, 4.592, 8.543], [3.179, 3.671, 9.237], [3.173, 3.671, 5.93]]}}, "superlattice_before_relaxing": {"cell_A": [[6.364, 0.0, 0.0], [-3.182, 5.511, 0.0], [0.0, 0.0, 31.682]], "symbols": ["Zn", "O", "Zn", "O", "Zn", "O", "Zn", "O", "Zn", "O", "Zn", "O", "Zn", "O", "Zn", "O", "Zn", "O", "Zn", "O", "Zn", "O", "Zn", "O", "Zn", "O", "Zn", "O", "Zn", "O", "Zn", "O", "Zn", "O", "Zn", "O", "Zn", "O", "Zn", "O", "Zn", "O", "Zn", "O", "Zn", "O", "Zn", "O", "Mg", "O", "Zn", "O", "Zn", "O", "Zn", "O", "Zn", "O", "Mg", "O", "Zn", "O", "Zn", "O", "Zn", "O", "Zn", "O", "Mg", "O", "Zn", "O", "Zn", "O", "Zn", "O", "Mg", "O", "Zn", "O", "Mg", "O", "Zn", "O", "Zn", "O", "Mg", "O", "Zn", "O", "Zn", "O", "Zn", "O", "Zn", "O"], "positions_A": [[0.0, 1.837, 1.333], [0.0, 1.837, 3.295], [1.591, 0.919, 3.978], [1.591, 0.919, 0.651], [0.0, 1.837, 6.623], [0.0, 1.837, 8.585], [1.591, 0.919, 9.267], [1.591, 0.919, 5.94], [0.0, 1.837, 11.912], [0.0, 1.837, 13.875], [1.591, 0.919, 14.557], [1.591, 0.919, 11.23], [-1.591, 4.593, 1.333], [-1.591, 4.593, 3.295], [-0.0, 3.674, 3.978], [-0.0, 3.674, 0.651], [-1.591, 4.593, 6.623], [-1.591, 4.593, 8.585], [-0.0, 3.674, 9.267], [-0.0, 3.674, 5.94], [-1.591, 4.593, 11.912], [-1.591, 4.593, 13.875], [-0.0, 3.674, 14.557], [-0.0, 3.674, 11.23], [3.182, 1.837, 1.333], [3.182, 1.837, 3.295], [4.773, 0.919, 3.978], [4.773, 0.919, 0.651], [3.182, 1.837, 6.623], [3.182, 1.837, 8.585], [4.773, 0.919, 9.267], [4.773, 0.919, 5.94], [3.182, 1.837, 11.912], [3.182, 1.837, 13.875], [4.773, 0.919, 14.557], [4.773, 0.919, 11.23], [1.591, 4.593, 1.333], [1.591, 4.593, 3.295], [3.182, 3.674, 3.978], [3.182, 3.674, 0.651], [1.591, 4.593, 6.623], [1.591, 4.593, 8.585], [3.182, 3.674, 9.267], [3.182, 3.674, 5.94], [1.591, 4.593, 11.912], [1.591, 4.593, 13.875], [3.182, 3.674, 14.557], [3.182, 3.674, 11.23], [0.0, 1.827, 17.182], [-0.003, 1.852, 19.137], [1.569, 0.917, 19.832], [1.586, 0.921, 16.522], [-0.006, 1.844, 22.465], [-0.001, 1.838, 24.436], [1.602, 0.918, 25.099], [1.597, 0.926, 21.797], [-1.588, 4.596, 17.192], [-1.585, 4.59, 19.16], [-0.007, 3.67, 19.824], [0.001, 3.66, 16.534], [-1.589, 4.586, 22.448], [-1.59, 4.59, 24.421], [0.005, 3.683, 25.111], [0.018, 3.683, 21.778], [3.182, 1.827, 17.201], [3.18, 1.834, 19.169], [4.79, 0.92, 19.837], [4.778, 0.92, 16.527], [3.188, 1.841, 22.444], [3.183, 1.838, 24.402], [4.762, 0.914, 25.108], [4.768, 0.915, 21.803], [1.588, 4.596, 17.202], [1.578, 4.589, 19.169], [3.182, 3.684, 19.832], [3.181, 3.67, 16.526], [1.599, 4.598, 22.456], [1.592, 4.592, 24.412], [3.179, 3.671, 25.106], [3.173, 3.671, 21.799], [0.0, 1.827, 27.724], [-0.003, 1.852, 29.679], [1.569, 0.917, 30.374], [1.586, 0.921, 27.064], [-1.588, 4.596, 27.734], [-1.585, 4.59, 29.702], [-0.007, 3.67, 30.366], [0.001, 3.66, 27.076], [3.182, 1.827, 27.744], [3.18, 1.834, 29.711], [4.79, 0.92, 30.379], [4.778, 0.92, 27.069], [1.588, 4.596, 27.744], [1.578, 4.589, 29.711], [3.182, 3.684, 30.374], [3.181, 3.67, 27.068]]}, "superlattice_after_relaxing": {"cell_A": [[6.364, 0.0, 0.0], [-3.182, 5.511, 0.0], [0.0, 0.0, 31.682]], "symbols": ["Zn", "O", "Zn", "O", "Zn", "O", "Zn", "O", "Zn", "O", "Zn", "O", "Zn", "O", "Zn", "O", "Zn", "O", "Zn", "O", "Zn", "O", "Zn", "O", "Zn", "O", "Zn", "O", "Zn", "O", "Zn", "O", "Zn", "O", "Zn", "O", "Zn", "O", "Zn", "O", "Zn", "O", "Zn", "O", "Zn", "O", "Zn", "O", "Mg", "O", "Zn", "O", "Zn", "O", "Zn", "O", "Zn", "O", "Mg", "O", "Zn", "O", "Zn", "O", "Zn", "O", "Zn", "O", "Mg", "O", "Zn", "O", "Zn", "O", "Zn", "O", "Mg", "O", "Zn", "O", "Mg", "O", "Zn", "O", "Zn", "O", "Mg", "O", "Zn", "O", "Zn", "O", "Zn", "O", "Zn", "O"], "positions_A": [[-0.0, 1.843, 1.334], [-0.0, 1.838, 3.296], [1.591, 0.918, 3.97], [1.588, 0.918, 0.649], [-0.0, 1.837, 6.617], [0.0, 1.838, 8.585], [1.591, 0.919, 9.27], [1.591, 0.919, 5.936], [0.0, 1.838, 11.926], [-0.0, 1.837, 13.894], [1.595, 0.916, 14.567], [1.59, 0.92, 11.239], [-1.586, 4.59, 1.331], [-1.591, 4.593, 3.294], [-0.0, 3.675, 3.972], [-0.001, 3.673, 0.633], [-1.591, 4.593, 6.618], [-1.591, 4.594, 8.586], [0.0, 3.675, 9.27], [-0.0, 3.675, 5.937], [-1.59, 4.593, 11.921], [-1.59, 4.591, 13.887], [-0.0, 3.678, 14.575], [0.0, 3.674, 11.238], [3.181, 1.836, 1.326], [3.182, 1.837, 3.29], [4.772, 0.918, 3.97], [4.775, 0.918, 0.65], [3.182, 1.838, 6.618], [3.182, 1.838, 8.586], [4.773, 0.919, 9.27], [4.773, 0.919, 5.936], [3.182, 1.838, 11.919], [3.182, 1.837, 13.884], [4.768, 0.916, 14.567], [4.774, 0.92, 11.239], [1.586, 4.589, 1.33], [1.59, 4.592, 3.293], [3.182, 3.674, 3.969], [3.182, 3.675, 0.649], [1.591, 4.593, 6.618], [1.591, 4.594, 8.586], [3.182, 3.675, 9.27], [3.182, 3.674, 5.936], [1.591, 4.593, 11.921], [1.589, 4.591, 13.887], [3.181, 3.673, 14.565], [3.182, 3.676, 11.238], [-0.002, 1.826, 17.193], [-0.004, 1.852, 19.144], [1.571, 0.917, 19.838], [1.58, 0.922, 16.531], [-0.004, 1.845, 22.459], [-0.001, 1.838, 24.428], [1.599, 0.919, 25.098], [1.604, 0.929, 21.802], [-1.588, 4.595, 17.2], [-1.583, 4.587, 19.167], [-0.008, 3.668, 19.828], [-0.001, 3.654, 16.54], [-1.588, 4.587, 22.453], [-1.59, 4.591, 24.421], [0.006, 3.681, 25.107], [0.02, 3.686, 21.777], [3.181, 1.827, 17.202], [3.18, 1.835, 19.17], [4.787, 0.918, 19.843], [4.782, 0.921, 16.53], [3.192, 1.843, 22.449], [3.183, 1.838, 24.4], [4.764, 0.914, 25.102], [4.765, 0.914, 21.807], [1.586, 4.595, 17.204], [1.575, 4.586, 19.172], [3.181, 3.682, 19.84], [3.18, 3.672, 16.528], [1.598, 4.598, 22.455], [1.591, 4.593, 24.404], [3.178, 3.672, 25.099], [3.172, 3.67, 21.806], [-0.0, 1.828, 27.723], [-0.001, 1.856, 29.674], [1.576, 0.919, 30.364], [1.58, 0.923, 27.06], [-1.587, 4.596, 27.727], [-1.579, 4.587, 29.696], [-0.001, 3.673, 30.364], [0.001, 3.655, 27.07], [3.182, 1.828, 27.728], [3.181, 1.835, 29.693], [4.786, 0.92, 30.364], [4.783, 0.922, 27.062], [1.587, 4.595, 27.733], [1.577, 4.587, 29.699], [3.181, 3.681, 30.362], [3.181, 3.673, 27.059]]}, "run_times": ["r²SCAN+rVV10 relaxation of a strained layer in VASP, 2 runs (4 to 32 atoms): 108 to 1,129 s each on 16 vCPUs (AMD EPYC).", "r²SCAN and HSE06 levels of a strained layer in VASP, 2 runs (4 to 32 atoms): 408 to 2,659 s each on 16 vCPUs (AMD EPYC, Intel Xeon).", "r²SCAN levels of a strained layer, without and with spin–orbit coupling, in VASP, 2 runs (4 to 32 atoms): 99 to 1,170 s each on 16 vCPUs (AMD EPYC).", "r²SCAN relaxation of the superlattice in VASP, 2 runs (96 atoms): 1,243 to 1,304 s each on 60 vCPUs (AMD EPYC, Intel Xeon)."]}